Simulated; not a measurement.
{"formula": "La2CuGaSe5", "space_group": "Cmc2_1", "property": "refractive index and optical absorption", "method": {"name": "r²SCAN+rVV10 by independent particles, moved to HSE06's gap, without excitons, local fields, phonons or spin–orbit coupling", "program": "dft", "known_error": "In our tests on 54 crystals with direct gaps over 1.2 eV, it missed the refractive index measured below the gap by 3% on average, while Abbe numbers were about a quarter too high, and absorption near the edge was often only half the measured."}, "notes": ["r²SCAN+rVV10 misplaces the f levels of La, so the transitions from or to them are unreliable.", "The onsets share the error of HSE06's gap. In our tests on 80 compounds of Cu or Ag, HSE06 missed the measured gap by 0.35 eV on average, and was usually too narrow.", "The remaining notes are on the crystal's structure and ground state.", "r²SCAN+rVV10 puts Cu's and Ag's filled d levels too high, so such a compound's gap is typically 0.6 to 1.1 eV too narrow, and can close."], "caution": "Some of these results are doubtful; see the notes after them.", "values": {"refractive_index_at_long_wavelengths": 2.89, "electronic_permittivity": 8.34, "refractive_index_at_589_nm": 3.25, "refractive_index_at_589_nm_by_polarisation": {"along a": 3.33, "along b": 3.15, "along c": 3.28}, "birefringence_at_long_wavelengths": 0.08, "birefringence_at_589_nm": 0.176, "abbe_number": null, "onset_of_direct_absorption_at_1_per_μm_eV": 1.71, "onset_above_band_gap_eV": 0.3, "onset_of_direct_absorption_at_10_per_μm_eV": 2.59, "direct_absorption_at_589_nm_per_μm": 4.1, "efficiency_of_an_ideal_solar_cell_0.5_μm_thick_by_direct_absorption_percent": 26.4}, "structure": {"cell": {"a": 4.085, "b": 17.989, "c": 11.919}, "sites": [["La", "4a", 0, 0.1174, 0], ["La", "4a", 0, 0.1323, 0.3838], ["Cu", "4a", 0, 0.2457, 0.6018], ["Ga", "4a", 0, 0.4259, 0.2312], ["Se", "4a", 0, 0.0434, 0.6251], ["Se", "4a", 0, 0.2933, 0.0264], ["Se", "4a", 0, 0.3136, 0.3373], ["Se", "4a", 0, 0.3614, 0.6894], ["Se", "4a", 0, 0.4992, 0.903]], "relaxed_in": "r²SCAN+rVV10", "starting_structure": "a calculated one from the Alexandria database"}, "ground_state": {"method": "r²SCAN+rVV10", "program": "dft", "energy_above_hull_meV_per_atom": 43, "magnetic_order": "none"}, "notes_on_the_results": {"notes": ["Every transition is moved up by 0.52 eV, which makes the least direct gap 1.40 eV, as in HSE06. That is also its band gap.", "The transition across r²SCAN+rVV10's least direct gap, at Γ, is weak: its Kane energy 2|p|²/m is 0.62 eV, as a mean over polarisations (0.00 along a, 1.9 along b and 0.00 along c). The first transition at that point whose mean Kane energy is 1 eV or more lies 1.11 eV higher.", "Direct absorption that is under 1 per μm, but can still matter in a thick piece, begins at the least direct gap of 1.40 eV.", "Some polarisation reaches 1 per μm at 1.43 eV, and at 1.87 eV all of them do, a spread of 0.44 eV. By axis, it is first reached at 1.87 eV along a, 1.43 eV along b and 1.79 eV along c.", "Up to 8 eV, the mean ε₂, smoothed by 0.1 eV, has a peak of 11 at 5.7 eV.", "Light of 589 nm lies above the direct gap, so the index there is the real part of a complex one, which we haven't tested and which can change fast with the wavelength. The mean index rises by 0.1573 from 656 to 486 nm, for an Abbe number of 14.3, which doesn't count, since the crystal absorbs at or near those wavelengths.", "Sunlight (AM1.5G) offers 32.7 mA/cm² above the band gap of 1.40 eV, of which a film 500 nm thick on a mirror, with no reflection at its front, absorbs 26.0. With only the radiative loss of a perfect absorber with that gap, a film's efficiency would be 26.4%.", "Spin–orbit coupling, which is left out, narrows the band gap by 0.06 eV, and may move the onsets by as much."]}, "run_times": {"this_property": ["HSE06 single point with band energies (18 atoms, 60 k-points, bands at 2 k-points): 54 s on 32 vCPUs (AMD EPYC).", "r²SCAN+rVV10 single point with independent-particle optics (18 atoms, 80 k-points, 263 bands, k·p interpolation between the k-points): 68 s on 16 vCPUs (AMD EPYC).", "r²SCAN+rVV10 single point with independent-particle optics (18 atoms, 80 k-points, 1 k-point for the optics, 75 empty bands): 53 s on 16 vCPUs (AMD EPYC).", "Together these used 61 vCPU-minutes."]}}